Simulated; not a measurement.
{"property": "energy of a planar fault", "host": "BAs", "host_structure": "zinc-blende", "fault": "coherent twin boundary on (1 1 1)", "condition": "+2% of biaxial strain", "series": ["The coherent twin boundary on (1 1 1) in zinc-blende BAs, by biaxial strain"], "definition": "The energy is the excess over the perfect crystal, for each unit of the fault's area. The twin is a rotated one, which keeps the crystal's polarity. The strain lies in the fault's plane, and the crystal is free along the normal.", "method": "r²SCAN, with plane waves and PAW, in a periodic cell of 52 atoms with no vacuum, and two boundaries in its 72 Å. The stacking defines the structure, so none was searched for. The atoms and the cell relaxed along the normal, keeping the threefold symmetry. The plane waves faded out smoothly about a cutoff of 390 eV, with Gaussian smearing of 0.01 eV, and energies are taken to zero width. It was relaxed on 8×8×1 k-points, and its energy is on 13×13×1. The DFT code's search for lower electronic states ran on each final structure, and included magnetic ones. HSE06, PBEsol and LDA repeated it as single points on r²SCAN's structures, at 300, 300 and 300 eV. The structures were scaled by 0.997 for PBEsol and 0.989 for LDA, which brings the pure host to that functional's own volume. HSE06 took the coarser mesh, and its energies add r²SCAN's change from that to the finer one. TASK gave band edges alone. There is no spin–orbit coupling, and no vibration or temperature. Neighbours are listed out to 2.53 Å, or to 1.22 times the nearest one's distance if that is more.", "known_errors": "Against measured intrinsic, I2 and single Shockley faults in 20 semiconductors, the median error was 10% (6 mJ/m²) in r²SCAN, 11% in HSE06, 18% in PBEsol and 29% in LDA. r²SCAN missed by a factor of 1.7 to 4.6 in ZnO, where it was low, and in GaN, InN, BeO, ZnS and ZnSe, where it was high. Other stackings' energies weren't checked. Cells half as long again moved 14 faults' energies by 1.2 mJ/m² (0.5%) on average, and at most by 9 (2.5%). The effect of strain or of carriers hasn't been checked against measurements.", "fault_energy_mJ_per_m2": {"r2SCAN": 39.0, "HSE06": 36.8, "PBEsol": 23.0, "LDA": 23.4}, "agreement": "The methods agree on the sign. They span 16, or 52% of their mean size.", "band_edges": {"about": "These are one-electron levels of the repeated cell, with no exciton. Each shift is from the perfect crystal's edge, aligned by the atoms' potentials midway between faults, and a narrowing over the gap means that the bands overlap. r²SCAN looked for the edges at the crystal's valleys and along lines of the plane's zone, and the other functionals took its best k-points, which are in the cell's first two reciprocal vectors. A share is a level's within 4 Å of a fault's middle, where 23% of the atoms lie. A level that the fault binds weakly or repels depends on the faults' spacing, and on the field that their steps of potential leave between them. A shift away from the gap comes from the repetition, and a lone fault has none. Against 12 measured falls of an exciton's energy at stacking faults, HSE06's narrowing had a median error of 23% (0.03 eV). It was within 15% for six of seven faults in 4H-SiC and 78% too large for the (4,1) fault, and 31 to 52% too small in GaN, ZnO and GaAs. Other boundaries' levels weren't checked. Cells half as long again moved five narrowings by 0.02 eV (14%) on average, and more than doubled 3C-SiC's, which is polar.", "HSE06": {"perfect_gap_eV": 1.75, "narrowing_eV": -0.033, "last_filled_level": {"shift_eV": -0.008, "share_near_a_fault": 0.22, "k_in_the_plane": [0.0, 0.0]}, "first_empty_level": {"shift_eV": 0.025, "share_near_a_fault": 0.23, "k_in_the_plane": [0.4, 0.0]}}, "r2SCAN": {"perfect_gap_eV": 1.294, "narrowing_eV": -0.031, "last_filled_level": {"shift_eV": -0.009, "share_near_a_fault": 0.22, "k_in_the_plane": [0.0, 0.0]}, "first_empty_level": {"shift_eV": 0.022, "share_near_a_fault": 0.24, "k_in_the_plane": [0.4, 0.0]}}, "TASK": {"perfect_gap_eV": 1.517, "narrowing_eV": -0.037, "last_filled_level": {"shift_eV": -0.01, "share_near_a_fault": 0.22, "k_in_the_plane": [0.0, 0.0]}, "first_empty_level": {"shift_eV": 0.027, "share_near_a_fault": 0.22, "k_in_the_plane": [0.4, 0.0]}}, "agreement_on_the_narrowing": "The methods agree on the sign. They span 0.006, or 18% of their mean size."}, "rise_in_an_electron's_potential_energy_across_the_fault_towards_the_cation_face_eV": {"r2SCAN": -0.034, "HSE06": -0.038, "PBEsol": -0.036, "LDA": -0.036}, "at_the_fault_r2SCAN": {"energy_for_each_cell_of_the_plane_meV": 25.1, "area_of_that_cell_ang2": 10.31, "on_the_coarser_mesh_mJ_per_m2": 39.4, "expansion_along_the_normal_ang": 0.027, "layers_by_cubic_or_hexagonal_stacking": "cccccchcccccccccccchcccccc", "nearest_inequivalent_atoms": [{"element": "As", "height_ang": -4.48, "stacking": "cubic", "neighbours_ang": "1 B at 2.073, 3 B at 2.105", "bader_charge_e": -0.2}, {"element": "B", "height_ang": -3.8, "stacking": "cubic", "neighbours_ang": "1 As at 2.072, 3 As at 2.105", "bader_charge_e": 0.2}, {"element": "As", "height_ang": -1.73, "stacking": "cubic", "neighbours_ang": "1 B at 2.072, 3 B at 2.105", "bader_charge_e": -0.19}, {"element": "B", "height_ang": -1.05, "stacking": "hexagonal", "neighbours_ang": "1 As at 2.098, 3 As at 2.105", "bader_charge_e": 0.19}, {"element": "As", "height_ang": 1.05, "stacking": "hexagonal", "neighbours_ang": "1 B at 2.098, 3 B at 2.107", "bader_charge_e": -0.2}, {"element": "B", "height_ang": 1.73, "stacking": "cubic", "neighbours_ang": "1 As at 2.070, 3 As at 2.107", "bader_charge_e": 0.2}, {"element": "As", "height_ang": 3.8, "stacking": "cubic", "neighbours_ang": "1 B at 2.070, 3 B at 2.104", "bader_charge_e": -0.2}, {"element": "B", "height_ang": 4.48, "stacking": "cubic", "neighbours_ang": "1 As at 2.073, 3 As at 2.104", "bader_charge_e": 0.2}]}, "perfect_crystal_r2SCAN": {"space_group": "F-43m (216)", "unstrained_cell_to_which_the_indices_refer": {"a_ang": 4.785, "b_ang": 4.785, "c_ang": 4.785, "alpha": 90.0, "beta": 90.0, "gamma": 90.0}, "bulk_modulus_at_fixed_shape_and_sites_GPa": 141, "unstrained_gap_eV": 1.38, "stress_xx_yy_zz_GPa_tension_positive": [6.9, 6.9, 0.0], "atoms": [{"element": "As", "neighbours_ang": "1 B at 2.073, 3 B at 2.105", "bader_charge_e": -0.2}, {"element": "B", "neighbours_ang": "1 As at 2.073, 3 As at 2.105", "bader_charge_e": 0.2}]}, "structure_r2SCAN": {"space_group": "P6_3mc (186)", "cell_ang": [[3.451, 0.0, 0.0], [1.725, 2.989, 0.0], [0.0, 0.0, 71.595]], "atoms_ang": ["B 0.000 0.000 -0.027", "As 0.000 0.000 2.047", "B 3.451 1.992 2.725", "As 3.451 1.992 4.798", "B 1.725 0.996 5.476", "As 1.725 0.996 7.550", "B 0.000 0.000 8.228", "As 0.000 0.000 10.301", "B 3.451 1.992 10.979", "As 3.451 1.992 13.052", "B 1.725 0.996 13.730", "As 1.725 0.996 15.802", "B 0.000 0.000 16.483", "As 0.000 0.000 18.581", "B 1.725 0.996 19.266", "As 1.725 0.996 21.336", "B 3.451 1.992 22.013", "As 3.451 1.992 24.087", "B 0.000 0.000 24.765", "As 0.000 0.000 26.838", "B 1.725 0.996 27.516", "As 1.725 0.996 29.590", "B 3.451 1.992 30.268", "As 3.451 1.992 32.341", "B 0.000 0.000 33.019", "As 0.000 0.000 35.093", "B 1.725 0.996 35.771", "As 1.725 0.996 37.844", "B 3.451 1.992 38.522", "As 3.451 1.992 40.596", "B 0.000 0.000 41.274", "As 0.000 0.000 43.347", "B 1.725 0.996 44.025", "As 1.725 0.996 46.099", "B 3.451 1.992 46.777", "As 3.451 1.992 48.850", "B 0.000 0.000 49.528", "As 0.000 0.000 51.600", "B 1.725 0.996 52.280", "As 1.725 0.996 54.379", "B 0.000 0.000 55.063", "As 0.000 0.000 57.133", "B 3.451 1.992 57.811", "As 3.451 1.992 59.884", "B 1.725 0.996 60.562", "As 1.725 0.996 62.636", "B 0.000 0.000 63.314", "As 0.000 0.000 65.387", "B 3.451 1.992 66.065", "As 3.451 1.992 68.139", "B 1.725 0.996 68.817", "As 1.725 0.996 70.890"]}, "run_times": ["r²SCAN relaxation of the perfect crystal, in the DFT code (2 atoms): 7 s on 8 vCPUs (AMD EPYC).", "r²SCAN relaxation of a fault, with single points of it and of the perfect crystal, in the DFT code (52 atoms): 409 s on 16 vCPUs (Intel Xeon).", "HSE06 single points on r²SCAN's structures, in the DFT code (52 atoms): 1,484 s on 16 vCPUs (Intel Xeon).", "PBEsol search for the perfect crystal's volume, in the DFT code (2 atoms): 7 s on 8 vCPUs (AMD EPYC).", "PBEsol single points on r²SCAN's structures, in the DFT code (52 atoms): 86 s on 16 vCPUs (Intel Xeon).", "LDA search for the perfect crystal's volume, in the DFT code (2 atoms): 5 s on 8 vCPUs (Intel Xeon).", "LDA single points on r²SCAN's structures, in the DFT code (52 atoms): 169 s on 16 vCPUs (AMD EPYC 9755).", "TASK single points on r²SCAN's structures, in the DFT code (52 atoms): 244 s on 16 vCPUs (AMD EPYC)."]}